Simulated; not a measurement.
{"material": "amorphous Si₅₇Mg₄₃ oxide", "family": "silicate glasses and oxynitrides", "design": {"base": "Si", "second": "Mg", "second_percent": 43, "third": null, "third_percent": 0, "fourth": null, "fourth_percent": 0, "nitrogen": 0}, "nominal_atomic_percent": {"Mg": 16.73, "O": 61.09, "Si": 22.18}, "method": "One cell of this glass, which learned potentials quenched from the melt and DFT then relaxed. One cell's values scatter about the glass's. Springs kept the hot anions from pairing. So fast a quench leaves more disorder than a real glass has, and the composition may really crystallise or unmix. VASP then calculated the cells in r²SCAN+rVV10 at one k-point, without spin. A learned potential proposes how the ions follow a strain or a field, and directions in which it slides are pinned. That can leave one cell's modulus a fifth too high. The moduli are Voigt's averages, an upper bound. Neighbours are counted within 1.32 times the cation's usual distance to its three nearest anions, and their means are over the cations. The mean bond length averages each kind of bond's median. The formation energy is from the elements' crystals and molecules, with no correction. The electrons' responses are plain r²SCAN's. The spectrum is of independent electrons on a finer mesh, with the empty bands raised by HSE06's shift. Tauc's line is fitted where α is 30,000 to 200,000 per cm, and no gap is given where it ends well below the cells' lowest transitions. The index is at 633 nm, from ε∞ in a finite field, with that spectrum's dispersion.", "check_against_measurements": {"summary": "Against measurements on dense films and bulk glasses of oxides and oxynitrides, this method's mean error, and its root-mean-square error in a change, were: density 1% low and 5% (45 cases); Young's modulus 18% low and 21% (29 cases); index 1% high and 3% (34 cases); dielectric constant κ 3% low and 37% (76 cases); Tauc gap 13% low and 23% (31 cases, and 1 with no value). Over amorphous materials of all sorts, they were 1% high and 2% for 50 bond lengths, and 1% high and 13% for 53 coordination numbers. No formation energy or thermal conductivity was compared.", "properties": {"density": {"bar": "met", "least_change_taken_as_resolved": "12%"}, "Young's modulus": {"bar": "missed, with an error in a change of 21% (23% among films), against a bar of 11% and 64% for predicting no change", "least_change_taken_as_resolved": "26%"}, "refractive index": {"bar": "missed, with an error in a change of 4.1% among films, against a bar of 3.5% and 19% for predicting no change", "least_change_taken_as_resolved": "7%"}, "dielectric constant κ": {"bar": "missed, with an error in a change of 37% (45% among films), against a bar of 15% and 90% for predicting no change", "least_change_taken_as_resolved": "57%"}, "Tauc gap": {"bar": "missed, with an error in a change of 23%, against a bar of 9% and 39% for predicting no change", "least_change_taken_as_resolved": "26%"}, "mean bond length": {"bar": "missed, with an error in a change of 2.7% among films, against a bar of 2% and 22% for predicting no change", "least_change_taken_as_resolved": "4%"}, "mean coordination number": {"bar": "missed, with an error in a change of 13% (15% among films), against a bar of 10% and 69% for predicting no change", "least_change_taken_as_resolved": "17%"}}}, "atoms_in_the_cell": {"Mg": 17, "O": 61, "Si": 22}, "density_g_per_cm3": 2.744, "youngs_modulus_gpa": 81.254, "mean_coordination": 4.333, "mean_bond_length_angstrom": 1.815, "formation_energy_ev_per_atom": -2.991, "static_dielectric_constant": 6.731, "refractive_index": 1.583, "tauc_gap_ev": 6.092, "bulk_modulus_gpa": 66.242, "shear_modulus_gpa": 31.359, "electronic_dielectric_constant": 2.473, "hse06_gap_between_levels_at_gamma_ev": 5.674, "failures": [], "structure_from_the_learned_potential": {"cubic_cell_side_angstrom": 10.712, "positions_angstrom": {"Mg": [[7.551, 2.01, 4.565], [8.879, 3.553, 6.818], [7.187, 9.715, 3.264], [3.118, 1.042, 7.02], [8.333, 2.678, 9.867], [10.654, 8.779, 1.369], [8.883, 0.385, 6.926], [1.752, 10.063, 3.351], [5.45, 7.214, 10.337], [3.357, 3.289, 4.787], [1.436, 4.632, 6.492], [1.416, 5.155, 3.469], [8.445, 6.27, 10.379], [5.292, 0.913, 9.883], [7.666, 7.298, 5.687], [0.02, 8.512, 5.178], [7.35, 8.521, 8.473]], "O": [[1.927, 7.139, 10.274], [5.61, 10.114, 4.518], [7.844, 7.969, 3.665], [5.951, 6.781, 2.163], [7.182, 3.551, 5.662], [4.13, 1.929, 8.558], [7.688, 3.07, 2.585], [6.904, 8.861, 6.514], [3.82, 5.742, 1.291], [10.491, 9.458, 3.239], [3.901, 7.647, 6.262], [0.682, 7.238, 7.882], [8.392, 0.465, 3.574], [7.753, 3.836, 8.431], [5.275, 3.687, 1.767], [2.855, 4.497, 8.924], [7.022, 0.757, 6.223], [9.96, 10.29, 5.535], [4.622, 10.104, 6.999], [9.581, 2.02, 7.867], [1.941, 6.11, 5.192], [6.907, 5.866, 4.475], [1.292, 0.826, 7.625], [9.42, 2.502, 5.141], [6.706, 5.778, 6.885], [3.906, 10.67, 0.05], [3.793, 7.258, 3.656], [9.58, 7.217, 5.992], [2.907, 3.955, 2.98], [4.741, 4.563, 5.117], [9.038, 9.734, 8.321], [0.973, 2.858, 9.337], [8.765, 6.826, 8.463], [6.58, 9.931, 1.543], [2.717, 8.797, 8.33], [6.5, 5.684, 9.749], [3.029, 3.285, 0.452], [8.906, 4.068, 0.407], [3.752, 1.299, 4.878], [6.669, 2.001, 0.315], [2.904, 3.24, 6.737], [3.693, 10.462, 2.743], [10.187, 3.777, 2.873], [4.169, 8.257, 1.15], [6.784, 10.33, 9.601], [5.239, 8.007, 8.583], [0.975, 4.844, 0.208], [7.27, 7.992, 10.522], [1.824, 9.512, 1.475], [5.774, 1.517, 3.051], [0.495, 9.168, 9.746], [1.135, 3.573, 4.791], [8.338, 5.672, 2.286], [5.19, 4.217, 7.953], [10.146, 7.041, 0.446], [10.316, 4.965, 7.142], [10.316, 0.858, 9.87], [1.249, 6.599, 2.197], [1.945, 8.748, 4.826], [9.036, 9.751, 0.351], [0.327, 1.217, 3.62]], "Si": [[0.299, 1.62, 8.559], [9.96, 6.532, 7.428], [4.651, 0.552, 3.781], [3.739, 4.131, 1.644], [7.271, 6.591, 3.082], [3.816, 3.441, 8.072], [9.87, 0.056, 4.0], [6.584, 4.926, 8.349], [6.077, 10.18, 6.141], [1.455, 8.073, 9.039], [4.332, 7.001, 2.188], [6.345, 2.495, 1.801], [7.332, 9.573, 0.216], [4.142, 8.564, 7.587], [0.902, 6.397, 0.647], [8.828, 4.13, 1.989], [9.851, 10.037, 9.649], [3.391, 9.756, 1.188], [1.934, 3.861, 10.105], [6.215, 4.806, 5.557], [2.872, 7.423, 5.014], [10.629, 2.759, 4.146]]}}, "structure_relaxed_by_dft": {"cubic_cell_side_angstrom": 10.669, "positions_angstrom": {"Mg": [[7.516, 2.006, 4.542], [8.831, 3.533, 6.779], [7.156, 9.672, 3.241], [3.096, 1.04, 6.983], [8.3, 2.647, 9.791], [10.61, 8.728, 1.379], [8.839, 0.366, 6.91], [1.742, 10.054, 3.344], [5.426, 7.179, 10.315], [3.322, 3.28, 4.769], [1.428, 4.631, 6.478], [1.401, 5.144, 3.464], [8.403, 6.225, 10.344], [5.268, 0.91, 9.825], [7.634, 7.268, 5.646], [0.033, 8.465, 5.156], [7.328, 8.462, 8.444]], "O": [[1.931, 7.088, 10.235], [5.588, 10.069, 4.504], [7.83, 7.936, 3.631], [5.926, 6.759, 2.126], [7.123, 3.535, 5.63], [4.12, 1.924, 8.515], [7.677, 3.05, 2.57], [6.894, 8.829, 6.486], [3.794, 5.718, 1.274], [10.45, 9.403, 3.236], [3.911, 7.609, 6.243], [0.674, 7.199, 7.857], [8.352, 0.464, 3.558], [7.726, 3.833, 8.385], [5.272, 3.691, 1.772], [2.857, 4.502, 8.901], [6.993, 0.773, 6.212], [9.915, 10.238, 5.526], [4.609, 10.068, 6.981], [9.52, 2.002, 7.854], [1.918, 6.107, 5.179], [6.872, 5.837, 4.433], [1.276, 0.802, 7.593], [9.379, 2.491, 5.124], [6.678, 5.778, 6.843], [3.876, 10.635, 0.021], [3.794, 7.238, 3.649], [9.539, 7.175, 5.957], [2.881, 3.933, 2.963], [4.683, 4.583, 5.084], [9.013, 9.679, 8.299], [0.975, 2.858, 9.279], [8.707, 6.787, 8.428], [6.515, 9.906, 1.533], [2.709, 8.762, 8.297], [6.463, 5.651, 9.727], [3.044, 3.239, 0.441], [8.891, 4.027, 0.38], [3.729, 1.293, 4.867], [6.642, 1.99, 0.302], [2.878, 3.231, 6.714], [3.678, 10.429, 2.722], [10.165, 3.764, 2.858], [4.137, 8.231, 1.135], [6.767, 10.296, 9.545], [5.235, 7.969, 8.561], [0.989, 4.8, 0.248], [7.244, 7.957, 10.493], [1.8, 9.487, 1.471], [5.752, 1.519, 3.046], [0.502, 9.125, 9.731], [1.138, 3.569, 4.787], [8.313, 5.643, 2.248], [5.169, 4.219, 7.888], [10.101, 6.997, 0.435], [10.265, 4.928, 7.117], [10.284, 0.858, 9.856], [1.242, 6.594, 2.205], [1.959, 8.744, 4.822], [8.994, 9.717, 0.376], [0.341, 1.204, 3.615]], "Si": [[0.294, 1.608, 8.53], [9.909, 6.496, 7.398], [4.631, 0.55, 3.767], [3.728, 4.109, 1.635], [7.246, 6.561, 3.045], [3.804, 3.436, 8.036], [9.827, 0.047, 3.991], [6.557, 4.924, 8.308], [6.056, 10.145, 6.125], [1.453, 8.034, 9.01], [4.305, 6.978, 2.173], [6.328, 2.484, 1.791], [7.292, 9.542, 0.217], [4.138, 8.529, 7.567], [0.902, 6.36, 0.655], [8.812, 4.102, 1.962], [9.816, 9.994, 9.632], [3.364, 9.729, 1.17], [1.94, 3.836, 10.071], [6.165, 4.8, 5.525], [2.872, 7.405, 5.002], [10.598, 2.747, 4.136]]}}, "run_times": ["melt and quench on the learned potential PET-MAD-S 1.6, 6 runs (98 to 100 atoms): 5,175 to 6,901 s each on 4 vCPUs (AMD EPYC).", "r²SCAN+rVV10 relaxation in VASP, 6 runs (98 to 100 atoms): 202 to 450 s each on 16 vCPUs (AMD EPYC, Intel Xeon).", "r²SCAN response to a field in VASP, 4 runs (98 to 100 atoms): 485 to 956 s each on 16 vCPUs (AMD EPYC, Intel Xeon).", "r²SCAN+rVV10 force constants in VASP, 4 runs (98 to 100 atoms): 389 to 696 s each on 16 vCPUs (AMD EPYC, Intel Xeon).", "r²SCAN+rVV10 elastic constants in VASP, 6 runs (98 to 100 atoms): 620 to 984 s each on 16 vCPUs (AMD EPYC, Intel Xeon).", "HSE06 levels in VASP, 4 runs (98 to 100 atoms): 87 to 128 s each on 16 vCPUs (AMD EPYC, Intel Xeon).", "r²SCAN optical spectrum in VASP, 4 runs (98 to 100 atoms): 309 to 447 s each on 16 vCPUs (AMD EPYC, Intel Xeon)."]}